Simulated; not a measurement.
{"formula": "Sr5Nb5O16", "space_group": "Pmn2_1", "property": "relaxed structure and formation energy", "method": {"name": "r²SCAN", "program": "dft", "known_error": "On oxides and halides in our tests, it missed measured formation enthalpies by 0.07 eV per atom and volumes by 1% on average. Its competing phases and elements may have used any of our builds. Put on one zero, their energies agreed within 0.13 meV per atom in nine of ten, but about one magnetic run in fifty ended in another state."}, "notes": ["The hull is built from a list of measured and predicted phases of these elements, in the same method. Most of those were relaxed by a learned potential and then loosely by DFT, which in a few left the potential's cell as it was.", "In our tests the cohesive energies of 22 transition metals missed by 0.4 eV per atom on average, and a compound carries its elements' errors in proportion.", "The states at the Fermi level are averaged over about 0.1 eV.", "A label such as Sr1 counts that element's sites, in the structure's order.", "The formation energy is relative to fcc Sr (ferromagnetic in r²SCAN, unlike the real metal; the moments lower that metal by about 8 meV per Sr atom), bcc Nb and O₂ molecules.", "Our list of phases has no other structure of this formula, so none was compared."], "values": {"formation_energy_eV_per_atom": -3.091, "energy_above_hull_meV_per_atom": 58, "cohesive_energy_eV_per_atom": 6.42, "band_gap_eV": 0.0, "states_at_fermi_level_per_eV_per_atom": 0.16, "unenhanced_sommerfeld_coefficient_mJ_per_K2_per_mol_of_atoms": 0.37, "density_g_per_cm3": 5.16, "volume_Å3_per_atom": 14.33, "magnetic_order": "none", "dimensions_of_bonding": 3, "is_polar": true, "nearest_neighbours_Å": {"Nb–O": 1.83, "Sr–O": 2.46}, "neighbours": {"Sr1": "6 O (4 at 2.50, 1 at 2.53 and 1 at 2.62 Å)", "Sr2": "11 O at 2.66 to 2.98 Å", "Sr3 and Sr4": "12 O at 2.56 to 3.08 Å [SrO₁₂ cuboctahedron]", "Sr5": "7 O at 2.46 to 3.00 Å [1 more O at 3.51 Å]", "Nb1, Nb2, Nb3 and Nb4": "6 O at 1.83 to 2.25 Å [NbO₆ octahedron, uneven bonds, angles 78 to 103°]", "Nb5": "4 O (2 at 1.86, 1 at 2.07 and 1 at 2.08 Å) [NbO₄ square, uneven bonds, angles 79 to 95°]", "O1 and O3": "2 Nb at 2.00 to 2.01 Å (168 to 173° apart) and 3 Sr at 2.73 to 2.88 Å", "O2, O9, O11 and O12": "2 Nb at 2.00 to 2.08 Å (169 to 179° apart) and 4 Sr at 2.72 to 2.98 Å", "O4": "2 Nb at 2.02 Å (163° apart) and 2 Sr at 2.58 and 3.00 Å", "O5, O6, O15 and O16": "1 Nb at 1.83 to 1.87 Å and 3 Sr at 2.46 to 2.72 Å", "O7": "2 Nb at 1.87 and 2.25 Å (178° apart) and 2 Sr at 2.81 Å", "O8, O13 and O14": "2 Nb at 1.94 to 2.10 Å (152 to 175° apart) and 2 Sr at 2.56 to 2.78 Å", "O10": "2 Nb at 2.00 and 2.12 Å (165° apart) and 4 Sr (2 at 2.67 and 2 at 3.08 Å)"}, "shortest_distances_of_other_pairs_Å": {"Sr–Nb": 3.44, "Nb–Nb": 3.93, "Sr–Sr": 3.97}, "lowest_mixture_of_other_formulas": [{"formula": "Sr5Nb4O15", "space_group": "P-3c1", "share_of_atoms": 0.659, "formation_energy_eV_per_atom": -3.215, "structure_is_from": "the Materials Project"}, {"formula": "SrNb2O4", "space_group": "Pbcm", "share_of_atoms": 0.192, "formation_energy_eV_per_atom": -2.891, "structure_is_from": "the Materials Project"}, {"formula": "Sr5Nb5O17", "space_group": "Pnnm", "share_of_atoms": 0.148, "formation_energy_eV_per_atom": -3.186, "structure_is_from": "the Materials Project"}], "energy_above_that_mixture_meV_per_atom": 58}, "measured": ["Measured: volume 14.15 Å³/atom (diffraction)."], "structure": {"cell": {"a": 3.995, "b": 32.805, "c": 5.686}, "sites": [["Sr", "2a", 0, 0.0294, 0], ["Sr", "2a", 0, 0.1636, 0.4835], ["Sr", "2a", 0, 0.2509, 0.9905], ["Sr", "2a", 0, 0.3404, 0.4961], ["Sr", "2a", 0, 0.4672, 0.9379], ["Nb", "2a", 0, 0.5731, 0.9639], ["Nb", "2a", 0, 0.66, 0.4878], ["Nb", "2a", 0, 0.7492, 0.9891], ["Nb", "2a", 0, 0.8386, 0.4895], ["Nb", "2a", 0, 0.9243, 0.9931], ["O", "2a", 0, 0.1651, 0.9907], ["O", "2a", 0, 0.2504, 0.4895], ["O", "2a", 0, 0.334, 0.9963], ["O", "2a", 0, 0.4191, 0.4892], ["O", "2a", 0, 0.5311, 0.185], ["O", "2a", 0, 0.5398, 0.7056], ["O", "2a", 0, 0.6197, 0.2552], ["O", "2a", 0, 0.6285, 0.7774], ["O", "2a", 0, 0.7034, 0.2221], ["O", "2a", 0, 0.7116, 0.7131], ["O", "2a", 0, 0.789, 0.2604], ["O", "2a", 0, 0.7954, 0.7548], ["O", "2a", 0, 0.8732, 0.209], ["O", "2a", 0, 0.8783, 0.7446], ["O", "2a", 0, 0.9614, 0.2396], ["O", "2a", 0, 0.9643, 0.7622]], "relaxed_in": "r²SCAN", "before_relaxation": {"source": "a calculated one from the Materials Project", "space_group": "Pmn2_1", "cell": {"a": 4.029, "b": 32.948, "c": 5.714}, "sites": [["Sr", "2a", 0, 0.0296, 0], ["Sr", "2a", 0, 0.1633, 0.4724], ["Sr", "2a", 0, 0.2508, 0.9796], ["Sr", "2a", 0, 0.3407, 0.487], ["Sr", "2a", 0, 0.4667, 0.9173], ["Nb", "2a", 0, 0.5728, 0.9481], ["Nb", "2a", 0, 0.6596, 0.4766], ["Nb", "2a", 0, 0.749, 0.9783], ["Nb", "2a", 0, 0.8388, 0.48], ["Nb", "2a", 0, 0.9246, 0.9886], ["O", "2a", 0, 0.1654, 0.9775], ["O", "2a", 0, 0.2506, 0.4789], ["O", "2a", 0, 0.3339, 0.9878], ["O", "2a", 0, 0.4193, 0.4778], ["O", "2a", 0, 0.5297, 0.1667], ["O", "2a", 0, 0.5404, 0.6841], ["O", "2a", 0, 0.6179, 0.2517], ["O", "2a", 0, 0.6294, 0.7747], ["O", "2a", 0, 0.7017, 0.2034], ["O", "2a", 0, 0.7129, 0.6943], ["O", "2a", 0, 0.7874, 0.2579], ["O", "2a", 0, 0.7968, 0.7522], ["O", "2a", 0, 0.8717, 0.189], ["O", "2a", 0, 0.8798, 0.7253], ["O", "2a", 0, 0.9609, 0.2409], ["O", "2a", 0, 0.9657, 0.7599]]}}, "notes_on_the_results": {"notes": ["DFT reaches this structure both by itself and after a learned potential has taken the relaxation's first steps. No distortion of lower symmetry was looked for, except any that an order of spins or orbitals brings, so the crystal may be unstable against one.", "Through its 6 to 12 O, each Sr shares faces with 0 to 6 Sr and 0 to 8 Nb, edges with 0 to 6 Sr and 0 to 3 Nb, and corners with 0 to 10 Sr and 0 to 4 Nb. Through its 4 to 6 O, each Nb shares faces with 0 to 8 Sr, edges with 0 to 3 Sr, and corners with 0 to 4 Sr and 2 to 6 Nb (Nb–O–Nb 152 to 179°).", "The relaxed crystal is itself among the listed phases, one from the Materials Project, and the Materials Project or the COD lists a sample in its space group.", "No lower state came from starting with parallel or opposed spins."]}, "run_times": {"relaxation_and_ground_state": ["The learned potential PET-MAD, first guess at the structure, which DFT may not use (52 atoms): 24 s on 4 vCPUs (AMD EPYC).", "r²SCAN single point, 25 runs: from 24 s (52 atoms, 36 k-points, light settings) to 3.6 min (104 atoms, 18 k-points, spin-polarised, light settings) on 16 vCPUs, summing to 34 min.", "r²SCAN relaxation, 3 runs (52 atoms): from 71 s (35 k-points, 9 steps) to 2.5 min (126 k-points, 9 steps) on 16 vCPUs (Intel Xeon), summing to 5.2 min.", "r²SCAN single point with band energies (52 atoms, 60 k-points, bands at 103 k-points): 3.8 min on 16 vCPUs (Intel Xeon).", "Together these used 11 vCPU-hours."]}}